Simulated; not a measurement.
{"formula": "Mg2SnGeP4", "space_group": "I-4", "property": "surface energy and band edges", "of": {"face": "(1 1 0)", "terminations": ["MgGeP2, with P at 1.93 Å beneath it as cut", "P, with MgSn at 0.13 Å beneath it as cut"]}, "method": {"name": "r²SCAN on a slab, with HSE06 for the band edges that are marked so", "program": "dft", "known_error": "In our tests on ten faces, ionisation energies were on average 0.4 eV off in HSE06 and 0.8 in r²SCAN, and up to 1.1 and 1.7 too low (MgO), and seven faces' affinities 0.3 and 0.4 eV off on average, and up to 0.9 and 1.2; the surface energy is untested."}, "notes": ["The band edges are the crystal's own, and leave out the face's states in the gap, which either side may hold.", "The cut breaks 4.4 Mg–P (2.53 to 2.56 Å), 2.2 Ge–P (2.34 Å) and 2.2 Sn–P (2.52 Å) bonds per nm², for the two new faces together.", "The slab's two sides differ, so its energy and stress are their means, and any pair of numbers is in the order of the terminations.", "The slab is bare and stoichiometric. A learned potential (PET-OMat) chose its cut and starting positions, from which r²SCAN relaxed it, with its middle held. A reconstruction may have been missed.", "The values leave out spin–orbit coupling.", "The remaining notes are on the crystal's structure and ground state.", "The gap in r²SCAN is typically 20 to 30% too narrow, by our tests."], "values": {"mean_surface_energy_J_per_m2": 0.81, "ionisation_energy_eV": [5.67, 5.53], "electron_affinity_eV": [3.79, 3.65], "ionisation_energy_hse06_eV": [5.91, 5.76], "electron_affinity_hse06_eV": [3.64, 3.49], "empty_surface_states_below_conduction_bottom_eV": 0.65, "mean_tensile_surface_stress_averaged_over_directions_N_per_m": 0.6, "outer_atoms_move_out_from_slab_middle_A": [{"P": {"least": 0.11, "greatest": 0.3}, "Mg": -0.34, "Ge": -0.45}, {"P": 0.23}]}, "structure": {"cell": {"a": 5.827, "c": 11.085}, "sites": [["Mg", "2a", 0, 0, 0], ["Mg", "2c", 0, 0.5, 0.25], ["Sn", "2b", 0, 0, 0.5], ["Ge", "2d", 0, 0.5, 0.75], ["P", "8g", 0.2329, 0.2652, 0.6309]], "relaxed_in": "r²SCAN", "starting_structure": "a calculated one from the Open Quantum Materials Database", "slab": {"atoms": 40, "thickness_A": 20.6, "surface_cell": {"a": 6.91, "b": 6.91, "gamma": 106.7}}}, "ground_state": {"method": "r²SCAN", "program": "dft", "energy_above_hull_meV_per_atom": 7, "magnetic_order": "none"}, "run_times": {"this_property": ["The learned potential PET-OMat, first guess at the structure, which DFT may not use (8 atoms): 12 s on 4 vCPUs (Intel Xeon).", "The learned potential PET-OMat, screening and relaxations of candidate slabs, 3 runs (at most 128 atoms): from 49 s (1 face) to 7.6 min (14 faces) on 16 vCPUs, summing to 10 min.", "r²SCAN single point, 20 runs: from 12 s (16 atoms, 105 k-points) to 5.4 min (64 atoms, 48 k-points, cell with vacuum) on 16 vCPUs (AMD EPYC), summing to 21 min.", "r²SCAN single point, 6 runs: from 10 s (8 atoms, 54 k-points) to 35 s (24 atoms, 9 k-points, cell with vacuum) on 4 vCPUs (AMD EPYC), summing to 1.9 min.", "r²SCAN relaxation in a fixed cell, 6 runs (cell with vacuum): from 22 s (24 atoms, 9 k-points, 7 steps) to 2.8 min (64 atoms, 12 k-points, 7 steps) on 16 vCPUs (AMD EPYC), summing to 6.6 min.", "r²SCAN single point with band energies, 3 runs (cell with vacuum): from 42 s (40 atoms, 9 k-points, bands at 20 k-points) to 2.8 min (64 atoms, 15 k-points, bands at 17 k-points) on 16 vCPUs (AMD EPYC), summing to 6.1 min.", "r²SCAN single point with band energies (8 atoms, 4×4×4 k-mesh, bands at 1 k-point): 9 s on 4 vCPUs (AMD EPYC).", "HSE06 single point with band energies (8 atoms, 4×4×4 k-mesh, bands at 2 k-points): 16 s on 16 vCPUs (AMD EPYC).", "HSE06 single point, 3 runs (cell with vacuum): from 1.9 min (24 atoms, 4 k-points) to 24 min (48 atoms, 6 k-points) on 16 vCPUs (AMD EPYC), summing to 49 min.", "Together these used 25 vCPU-hours.", "These runs were for 5 cuts of its faces together."]}}